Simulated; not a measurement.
{"formula": "Na3AgU2S6", "space_group": "C2/m", "property": "electric field gradients and quadrupole couplings", "method": {"name": "r²SCAN", "program": "dft", "known_error": "In our tests on 74 crystals, none a known magnet or with a U, 83 quadrupole couplings lay typically 10% from the measured ones, but small ones can be far off, and in four salts with nearly degenerate d orbitals Fe's Mössbauer splittings were mostly 1.6 to 3 times too large."}, "notes": ["The gradients are for atoms at rest. Vzz is the tensor's principal value of largest size. A coupling is the size of eQVzz/h, for the isotope's tabulated quadrupole moment Q (Stone, IAEA, INDC(NDS)-0833, 2021). A site's number counts its element's sites in the structure's order.", "Spin–orbit coupling is left out, which can move the gradients at and beside U. In our tests it moved some heavy elements' by next to nothing, and Bi's in Bi₂Se₃ by over half.", "The gradients are those of the magnetic state, whose order, uneven filling of the orbitals or slight distortion can give a site a gradient or an asymmetry that the structure's symmetry forbids. Where it makes a site's atoms differ, the largest is given. An NQR line leaves out the hyperfine field of that order, which would split it.", "The remaining notes are on the crystal's structure and ground state.", "A partly filled 5f shell has several states in r²SCAN, and a calculation can end in one that is up to 0.1 eV per atom above the lowest, with another gap and another ranking of the magnetic orders.", "The ground state's moments on uranium are the spins alone, without the orbital moments that spin–orbit coupling brings. The real moments on uranium, and their order, may be quite different, or they may vanish.", "r²SCAN puts the filled 5f levels of uranium too high and the empty ones too low, which can close a gap, and then makes its magnetic order unreliable.", "The ground state's two gaps alone don't show whether spin–orbit coupling has inverted the bands.", "r²SCAN can give a metal moments that are too large, or that the real one lacks, and can choose the wrong order."], "caution": "Some of these results are doubtful; see the notes after them.", "values": {"sites": {"Na1": {"Vzz_1e21_V_per_m2": -0.66, "asymmetry": 0.15, "Vzz_axis": "towards a neighbouring S", "isotope": "23Na", "quadrupole_coupling_size_MHz": 1.65, "highest_NQR_line_MHz": 0.827}, "Na2": {"Vzz_1e21_V_per_m2": -0.34, "asymmetry": 0.96, "Vzz_axis": "at 44° to its shortest bond (to S)", "isotope": "23Na", "quadrupole_coupling_size_MHz": 0.867, "highest_NQR_line_MHz": 0.495}, "Ag": {"Vzz_1e21_V_per_m2": 2.38, "asymmetry": 0.05}, "U": {"Vzz_1e21_V_per_m2": null}, "S1": {"Vzz_1e21_V_per_m2": 1.93, "asymmetry": 0.1, "isotope": "33S", "quadrupole_coupling_size_MHz": 3.25, "highest_NQR_line_MHz": 1.63}, "S2": {"Vzz_1e21_V_per_m2": 2.26, "asymmetry": 0.04, "isotope": "33S", "quadrupole_coupling_size_MHz": 3.79, "highest_NQR_line_MHz": 1.9}}}, "structure": {"cell": {"a": 6.901, "b": 11.925, "c": 7.006, "beta": 109.2}, "sites": [["Na", "2a", 0, 0, 0], ["Na", "4g", 0, 0.341, 0], ["Ag", "2d", 0, 0.5, 0.5], ["U", "4h", 0, 0.1674, 0.5], ["S", "4i", 0.2259, 0, 0.7311], ["S", "8j", 0.2468, 0.1756, 0.2694]], "relaxed_in": "r²SCAN", "starting_structure": "a calculated one from the Alexandria database"}, "ground_state": {"method": "r²SCAN", "program": "dft", "energy_above_hull_meV_per_atom": 7, "magnetic_order": "ferromagnetic", "kind_of_order_is_decided_in_this_method": false}, "notes_on_the_results": {"notes": ["In 10²¹ V/m², Vzz comes out as +0.76 (asymmetry 0.77) at U. That isn't given as a value, since the f shell may be partly filled, and this calculation can't be relied on for which of its orbitals are filled.", "At Ag, S1 and S2, a coarser mesh of k-points may change the gradient by up to a quarter, or by 0.04 × 10²¹ V/m² where it is small.", "Where the asymmetry is near 1, Vzz's sign and axis say little.", "The remaining notes are on the crystal's structure and ground state.", "The magnetic order is undecided, since the lowest states are too close to rank with confidence.", "The ground state's bands, in r²SCAN, touch or overlap only slightly, and that functional can close a real gap."]}, "run_times": {"this_property": ["r²SCAN single point with electric field gradients, 2 runs (12 atoms, spin-polarised): 80 s (7×7×7 k-mesh) and 4.3 min (9×9×9 k-mesh) on 16 vCPUs (Intel Xeon)."]}}